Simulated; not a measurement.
{"formula": "Zr2Ni2Ge", "space_group": "P4/mbm", "property": "plasma frequency and Fermi velocity", "method": {"name": "r²SCAN", "program": "The DFT code and BoltzTraP2 26.3.1", "known_error": "In our tests on 28 metals, its plasma frequencies missed the measured ones by 13% in the median and were mostly too high, most of all in the magnets Fe and FeSn, at 1.7 and 2.6 times the measured."}, "notes": ["BoltzTraP2 interpolated the bands from 140 irreducible k-points. The sums over the Fermi surface are at 300 K, without spin–orbit coupling. The plasma frequency is Drude's, unscreened. All electrons are taken to have one mean free path λ, which isn't calculated. Correlations that make electrons heavier are left out."], "structure": {"cell": {"a": 6.845, "c": 3.403}, "sites": [["Zr", "4g", 0.1751, 0.6751, 0], ["Ni", "4h", 0.3741, 0.8741, 0.5], ["Ge", "2b", 0, 0, 0.5]], "relaxed_in": "r²SCAN", "starting_structure": "a calculated one from the Alexandria database"}, "values": {"plasma_frequency_eV": 3.89, "rms_fermi_velocity_1e5_m_per_s": 4.52, "resistivity_times_mean_free_path_1e-16_ohm_m2": 15.3, "lowest_plasma_frequency_eV": 2.72, "highest_plasma_frequency_eV": 5.53, "resistivity_times_mean_free_path_along_best_axis_1e-16_ohm_m2": 7.84, "resistivity_times_mean_free_path_along_worst_axis_1e-16_ohm_m2": 29.1}, "ground_state": {"method": "r²SCAN", "program": "dft", "energy_above_hull_meV_per_atom": 127, "magnetic_order": "none"}, "notes_on_the_results": {"notes": ["The plasma frequency is 2.72 eV in the ab plane and 5.53 along c, with a root mean square of 3.89. On their own k-mesh, these sums have 0.45 states per eV and atom at the Fermi level.", "The resistivity times λ is 29.1 × 10⁻¹⁶ Ω m² in the ab plane and 7.84 along c, with a harmonic mean of 15.3.", "The remaining notes are on the crystal's structure and ground state.", "Another structure of this formula, one built by analogy in space group P4_2/mnm, lies 7 meV per atom below the crystal."]}, "run_times": {"this_property": ["r²SCAN single point with band energies (10 atoms, 256 k-points, bands at 60 k-points): 28 s on 4 vCPUs (Intel Xeon).", "r²SCAN single point with band energies, 2 runs (10 atoms, 256 k-points): 11 s (bands at 140 k-points) and 20 s (bands at 320 k-points) on 16 vCPUs (Intel Xeon).", "BoltzTraP2, band interpolation and Boltzmann transport, 2 runs (10 atoms, 8 bands): 4 s (60 irreducible k-points) and 5 s (140 irreducible k-points) on 4 vCPUs (AMD EPYC).", "Together these used 11 vCPU-minutes."]}}